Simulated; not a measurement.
{"formula": "Fr2NaScBr6", "space_group": "Fm-3m", "property": "band gap", "method": {"name": "HSE06, without phonons or spin–orbit coupling, but for the values that name the coupling", "program": "dft"}, "notes": ["The change that spin–orbit coupling makes to the gap is from HSE06 made self-consistent with it.", "The remaining notes are on the crystal's structure and ground state.", "Nearly all the compounds of Fr from which the hull is built are copies of like elements' compounds, so a missing competing phase is likelier than usual."], "structure": {"cell": {"a": 11.039}, "sites": [["Fr", "8c", 0.25, 0.25, 0.25], ["Na", "4a", 0, 0, 0], ["Sc", "4b", 0.5, 0.5, 0.5], ["Br", "24e", 0.2605, 0, 0]], "relaxed_in": "r²SCAN+rVV10", "starting_structure": "a guess, made by putting other elements into another crystal's structure, with its cell estimated from like compounds, by learned potentials and a fit to DFT's volumes"}, "values": {"band_gap_eV": 4.55, "gap_type": "indirect, but nearly direct", "valence_top_at": "Γ", "conduction_bottom_at": "X", "least_direct_gap_eV": 4.56, "least_direct_gap_at": "Γ", "band_gap_with_spin_orbit_eV": 4.44, "least_direct_gap_with_spin_orbit_eV": 4.46}, "ground_state": {"method": "r²SCAN+rVV10", "program": "dft", "energy_above_hull_meV_per_atom": 0, "band_gap_eV": 3.55, "band_gap_with_spin_orbit_eV": 3.46, "magnetic_order": "none"}, "notes_on_the_results": {"on_the_method": {"known_error": "In our tests on ten ionic halides to which it gave 4 to 6 eV, HSE06 was 1.1 to 2.6 eV narrower than the measured band gap."}}, "run_times": {"this_property": ["HSE06 single point with band energies (10 atoms, 16 k-points, bands at 2 k-points): 15 s on 16 vCPUs (Intel Xeon).", "HSE06 single point (10 atoms, 16 k-points): 9 s on 16 vCPUs (Intel Xeon).", "HSE06+SOC single point (10 atoms, 16 k-points): 99 s on 32 vCPUs (Intel Xeon).", "Together these used 59 vCPU-minutes."]}}